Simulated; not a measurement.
{"formula": "ThS2Br2", "space_group": "C2/m", "property": "refractive index and optical absorption", "method": {"name": "r²SCAN+rVV10 by independent particles, moved to HSE06's gap, without excitons, local fields, phonons or spin–orbit coupling", "program": "dft", "known_error": "In our tests on 54 crystals with direct gaps over 1.2 eV, it missed the refractive index measured below the gap by 3% on average, while Abbe numbers were about a quarter too high, and absorption near the edge was often only half the measured."}, "notes": ["Local fields would lower the index and the absorption most for light polarised perpendicular to its layers. In our tests on four layered semiconductors, that index less the one within the layers was 0.2 to 0.6 too high, so a large birefringence may be half the real one, and a small one many times too small or of the wrong sign.", "The onsets share the error of HSE06's gap. In our tests on 150 semiconductors to which it gave 1 to 4 eV, HSE06 missed the measured gap by 0.3 eV on average, and was up to about 1 eV too narrow in ionic ones.", "Coordinates of k are in the reciprocal axes of the conventional cell.", "The remaining notes are on the crystal's structure and ground state.", "The gap in r²SCAN+rVV10 is typically 20 to 30% too narrow, by our tests."], "structure": {"cell": {"a": 7.179, "b": 13.245, "c": 7.047, "beta": 111.23}, "sites": [["Th", "4g", 0, 0.1442, 0], ["S", "4i", 0.1327, 0, 0.3176], ["S", "4i", 0.3114, 0, 0.1406], ["Br", "8j", 0.2376, 0.1995, 0.7456]], "relaxed_in": "r²SCAN+rVV10", "starting_structure": "a calculated one, made by putting other elements into a structure from the Materials Project or the Crystallography Open Database and relaxing it with the learned potential PET-OMat"}, "values": {"refractive_index_at_long_wavelengths": 2.09, "electronic_permittivity": 4.35, "refractive_index_at_589_nm": 2.16, "refractive_index_at_589_nm_by_polarisation": {"at 51° from c": 2.07, "along b": 2.17, "at 30° from a": 2.22}, "birefringence_at_long_wavelengths": 0.134, "birefringence_at_589_nm": 0.15, "abbe_number": 21, "onset_of_direct_absorption_at_1_per_μm_eV": 3.73, "onset_above_band_gap_eV": 0.66, "onset_of_direct_absorption_at_10_per_μm_eV": 4.37, "direct_absorption_at_589_nm_per_μm": 0, "efficiency_of_an_ideal_solar_cell_0.5_μm_thick_by_direct_absorption_percent": 0.9}, "ground_state": {"method": "r²SCAN+rVV10", "program": "dft", "energy_above_hull_meV_per_atom": 39, "magnetic_order": "none"}, "notes_on_the_results": {"notes": ["Every transition is moved up by 0.65 eV, which makes the least direct gap 3.09 eV, as in HSE06. That is also its band gap, to within 0.02 eV.", "The transition across r²SCAN+rVV10's least direct gap, at a point near k = (0.56, 0, −0.58), is weak: its Kane energy 2|p|²/m is 0.01 eV, as a mean over polarisations. The first transition at that point whose mean Kane energy is 1 eV or more lies 2.48 eV higher.", "Direct absorption that is under 1 per μm, but can still matter in a thick piece, begins at the least direct gap of 3.09 eV.", "The polarisations' onsets lie close together: their spread, from where one reaches 1 per μm to where all do, is 0.05 eV.", "Up to 10 eV, the mean ε₂, smoothed by 0.1 eV, has a peak of 7.4 at 6.9 eV.", "Sunlight (AM1.5G) offers 1.5 mA/cm² above the band gap of 3.08 eV, of which a film 500 nm thick on a mirror, with no reflection at its front, absorbs 0.3. With only the radiative loss of a perfect absorber with that gap, a film's efficiency would be 0.9%."]}, "run_times": {"this_property": ["HSE06 single point with band energies (10 atoms, 36 k-points, bands at 5 k-points): 19 s on 16 vCPUs (AMD EPYC).", "r²SCAN+rVV10 single point with independent-particle optics (10 atoms, 60 k-points, 30-point k-mesh for the optics, 117 bands, k·p interpolation between the k-points): 55 s on 4 vCPUs (AMD EPYC).", "r²SCAN+rVV10 single point with independent-particle optics (10 atoms, 60 k-points, 1 k-point for the optics, 44 empty bands): 35 s on 4 vCPUs (Intel Xeon).", "Together these used 11 vCPU-minutes."]}}